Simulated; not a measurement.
{"formula": "Rb2KGaSb2", "space_group": "Ibam", "property": "spin–orbit splittings at the band edges", "method": {"name": "r²SCAN with spin–orbit coupling", "program": "dft", "known_error": "In our tests on 11 semiconductors with no atom heavier than tellurium, r²SCAN's split-off energies were typically 5% under the measured ones (in Carrier and Wei, arXiv:cond-mat/0403409), while its gaps are usually too narrow, and its spin splittings have had only one test against measurement (Sakano et al., arXiv:1205.3005)."}, "notes": ["The bands, and so the gap, were made self-consistent with spin–orbit coupling, with no atom moved.", "The crystal has an inversion, which with time reversal keeps every level twofold, so no band's spins are split.", "Coordinates of k are in the reciprocal axes of the conventional cell.", "The remaining notes are on the crystal's structure and ground state.", "Without spin–orbit coupling, a narrow gap in r²SCAN+rVV10 of a compound of Sb, Te, Hg or Tl can be too wide as well as too narrow."], "structure": {"cell": {"a": 8.161, "b": 15.448, "c": 7.308}, "sites": [["Rb", "8j", 0.2238, 0.3294, 0], ["K", "4a", 0, 0, 0.25], ["Ga", "4b", 0.5, 0, 0.25], ["Sb", "8j", 0.1847, 0.5912, 0]], "relaxed_in": "r²SCAN+rVV10", "starting_structure": "a calculated one from the Open Quantum Materials Database"}, "values": {"r²SCAN_gap_without_the_coupling_eV": 1.06, "r²SCAN_gap_with_the_coupling_eV": 0.96, "valence_top_at": "near k = (0.01, 0, 0.24)", "conduction_bottom_at": "near k = (0, 1, 0.33)", "valence_spin_splitting_meV": 0, "valence_spin_splitting_coefficient_α_eV_Å": 0, "conduction_spin_splitting_meV": 0, "conduction_spin_splitting_coefficient_α_eV_Å": 0}, "ground_state": {"method": "r²SCAN+rVV10", "program": "dft", "energy_above_hull_meV_per_atom": 10, "magnetic_order": "none"}, "notes_on_the_results": {"notes": ["Without the coupling, neither edge is a threefold level that lies clear of the other bands, so no split-off energy is given."]}, "run_times": {"this_property": ["r²SCAN single point, 2 runs (12 atoms): 15 s (24 k-points) and 32 s (96 k-points) on 4 vCPUs (Intel Xeon).", "r²SCAN single point with band energies, 2 runs (12 atoms, 24 k-points): 11 s (bands at 48 k-points) and 14 s (bands at 60 k-points) on 16 vCPUs (Intel Xeon).", "r²SCAN single point with band energies (12 atoms, 24 k-points, bands at 15 k-points): 27 s on 4 vCPUs (Intel Xeon).", "r²SCAN+SOC single point with band energies (12 atoms, 24 k-points, with a search for the band edges over many further k-points): 42 s on 16 vCPUs (Intel Xeon).", "Together these used 23 vCPU-minutes."]}}